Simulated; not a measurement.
{"formula": "Cu2SF", "space_group": "R-3m", "property": "Bader charges", "method": {"name": "r²SCAN, with Bader's analysis of the density", "program": "our DFT code", "known_error": "In our tests on over 100 crystals, our DFT code's and VASP's mean charges of an element differed by 0.01 e in the median, and by about 0.3 e at most, in perchlorates, where our DFT code's match a calculation with all the electrons."}, "notes": ["A Bader charge is not an oxidation state: in a salt it's usually smaller, and in an alloy it also counts how the atoms share the space.", "Our own script averages the atoms' charges, and gives any maximum of the density on a bond between two like atoms of a non-metal or metalloid to those atoms.", "Electrons between the atoms, as in an electride, count as an atom's unless the density has a maximum there."], "values": {"mean_charges_e": {"Cu": 0.77, "S": -0.81, "F": -0.74}, "mean_basin_volumes_Å3": {"Cu": 12.7, "S": 21.3, "F": 18.8}}, "structure": {"cell": {"a": 3.66, "c": 16.957}, "sites": [["Cu", "6c", 0, 0, 0.3878], ["S", "3a", 0, 0, 0], ["F", "3b", 0, 0, 0.5]], "relaxed_in": "r²SCAN", "starting_structure": "a calculated one from the Alexandria database"}, "ground_state": {"method": "r²SCAN", "program": "our DFT code", "energy_above_hull_meV_per_atom": 144, "magnetic_order": "none"}, "notes_on_the_results": {"notes": ["The remaining notes are on the crystal's structure and ground state.", "Another structure of this formula, one from Alexandria in space group Imma, lies 62 meV per atom below the crystal."]}, "run_times": {"this_property": ["Our DFT code, r²SCAN single point with Bader charges (4 atoms, 4,000 k-points): 29 s on 4 vCPUs (Intel Xeon)."]}}